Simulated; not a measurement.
{"formula": "C5H3BrO2", "space_group": "P2_1/c", "property": "spin–orbit splittings at the band edges", "method": {"name": "r²SCAN with spin–orbit coupling", "program": "dft", "known_error": "In our tests on 11 semiconductors with no atom heavier than tellurium, r²SCAN's split-off energies were typically 5% under the measured ones (in Carrier and Wei, arXiv:cond-mat/0403409), while its gaps are usually too narrow, and its spin splittings have had only one test against measurement (Sakano et al., arXiv:1205.3005)."}, "notes": ["The bands, and so the gap, were made self-consistent with spin–orbit coupling, with no atom moved.", "The crystal has an inversion, which with time reversal keeps every level twofold, so no band's spins are split.", "Coordinates of k are in the reciprocal axes of the conventional cell.", "The remaining notes are on the crystal's structure and ground state.", "In a crystal of molecules, the gap in r²SCAN+rVV10 was typically 35 to 45% narrower than by G₀W₀ in our tests."], "values": {"r²SCAN_gap_without_the_coupling_eV": 2.62, "r²SCAN_gap_with_the_coupling_eV": 2.62, "valence_top_at": "Γ", "conduction_bottom_at": "zone-boundary point k = (0.5, 0.5, −0.5)", "valence_spin_splitting_meV": 0, "valence_spin_splitting_coefficient_α_eV_Å": 0, "conduction_spin_splitting_meV": 0, "conduction_spin_splitting_coefficient_α_eV_Å": 0}, "structure": {"cell": {"a": 7.93, "b": 5.863, "c": 13.121, "beta": 121.91}, "sites": [["C", "4e", 0.1361, 0.2416, 0.4821], ["C", "4e", 0.1666, 0.0954, 0.4131], ["C", "4e", 0.2155, 0.1959, 0.6065], ["C", "4e", 0.2746, 0.6088, 0.9639], ["C", "4e", 0.3505, 0.6533, 0.0813], ["H", "4e", 0.0521, 0.1024, 0.9448], ["H", "4e", 0.1108, 0.1333, 0.3197], ["H", "4e", 0.4369, 0.6988, 0.6304], ["O", "4e", 0.2014, 0.1886, 0.1785], ["O", "4e", 0.324, -0.007, 0.6506], ["Br", "4e", 0.3087, 0.6885, 0.3648]], "relaxed_in": "r²SCAN+rVV10", "starting_structure": "a measured one from the Crystallography Open Database"}, "ground_state": {"method": "r²SCAN+rVV10", "program": "dft", "energy_above_hull_meV_per_atom": 326, "magnetic_order": "none"}, "notes_on_the_results": {"notes": ["Without the coupling, neither edge is a threefold level that lies clear of the other bands, so no split-off energy is given.", "The remaining notes are on the crystal's structure and ground state.", "Its volume ends 6% smaller than in the measured structure from which it began. The calculation leaves out thermal and zero-point expansion.", "Another structure of this formula, a measured one (COD 4027137) in space group Pna2_1, made of separate C₅H₃O₂Br molecules whose atoms are bonded differently, lies 10 meV per atom below the crystal."]}, "run_times": {"this_property": ["r²SCAN single point (44 atoms, 18 k-points): 13 s on 4 vCPUs (AMD EPYC).", "r²SCAN single point (44 atoms, 80 k-points): 14 s on 16 vCPUs (AMD EPYC).", "r²SCAN single point with band energies, 2 runs (44 atoms, 18 k-points): 12 s (bands at 31 k-points) and 16 s (bands at 58 k-points) on 16 vCPUs (AMD EPYC).", "r²SCAN+SOC single point with band energies (44 atoms, 18 k-points, with a search for the band edges over many further k-points): 23 s on 16 vCPUs (AMD EPYC).", "Together these used 18 vCPU-minutes."]}}